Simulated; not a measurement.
{"formula": "Sn2S3", "space_group": "Pnma", "property": "vacancy", "of": {"defect": "S vacancy", "site": ["S", "4c", 0.2844, 0.25, 0.7122], "charge": 0}, "method": {"name": "r²SCAN+rVV10 supercell, relaxed in a fixed cell", "program": "dft", "known_error": "In 25 pure metals the vacancy's energy was 0.3 eV from the measured one on average and up to 1.1 eV off, and five vacancies other than O's in compounds with a gap were 0.2 to 1.1 eV too low; no alloy or metallic compound was checked, and of magnetic compounds only two oxides, whose O vacancies were 0.3 and 0.9 eV too high."}, "notes": ["It is in a supercell of 80 atoms that repeats every 11.7 Å.", "In the compound the chemical potential of S is at most its element's, and wherever it is lower, the vacancy costs less by as much.", "Only the neutral defect was calculated, though in a crystal with a gap a charged one may cost less.", "An element's sites are numbered in the order in which the structure lists them.", "The values leave out spin–orbit coupling."], "caution": "The crystal's structure or ground state is in some doubt; see the notes after the results.", "structure": {"cell": {"a": 8.974, "b": 3.758, "c": 14.083}, "sites": [["Sn", "4c", 0.0213, 0.25, 0.1683], ["Sn", "4c", 0.163, 0.25, 0.5517], ["S", "4c", 0.0199, 0.25, 0.3935], ["S", "4c", 0.1633, 0.25, 0.996], ["S", "4c", 0.2844, 0.25, 0.7122]], "relaxed_in": "r²SCAN+rVV10", "starting_structure": "a measured one from the Crystallography Open Database"}, "values": {"formation_energy_with_its_atom_put_in_its_element_eV": 1.68, "the_same_with_no_atom_moved_eV": 2.57, "element_as": "orthorhombic S₈ (space group Fddd)", "change_of_net_moment_muB": 0.0}, "ground_state": {"method": "r²SCAN+rVV10", "program": "dft", "energy_above_hull_meV_per_atom": 0, "magnetic_order": "none"}, "notes_on_the_results": {"notes": ["Of the sites that DFT relaxed, the cheapest is S3.", "Relaxing moves the nearest atoms: 3 Sn by between 0.40 Å inwards and 0.38 Å outwards. The distances that shorten by 0.4 Å or more, to under 3.6 Å, are 2 S–Sn from 3.41 to 2.82 Å.", "The crystal's gap in r²SCAN+rVV10 is 0.82 eV, and the vacancy leaves no level deep in it, and no free electrons or holes. Its filled levels lie in the valence band or near it, so any electrons that it frees have gone there.", "A learned potential (PET-OMat) gave DFT its first guesses. It also pushed the atoms around this vacancy to look for other minima, and the lowest that it reached in that way led DFT to the same energy as another starting structure. From the undistorted crystal, DFT reached the same energy. Also relaxed: S2 from a pushed guess, 0.28 eV higher (its largest move is Sn's 1.09 Å and its tightest new contact is S–Sn at 2.72 Å); S1 from its first guess, 0.45 eV higher (its largest move is Sn's 0.59 Å); S2 from its first guess, 0.57 eV higher (its largest move is Sn's 0.50 Å and its tightest new contact is S–Sn at 2.68 Å); S1 from a pushed guess, 0.63 eV higher.", "The remaining notes are on the crystal's structure and ground state.", "At its size, the gap in r²SCAN+rVV10 is typically 20 to 40% too narrow, by our tests, and can be under half the real one."]}, "run_times": {"this_property": ["The learned potential PET-OMat, relaxations of a supercell with a vacancy (79 atoms, 3 defect positions): 63 s on 16 vCPUs (Intel Xeon).", "r²SCAN+rVV10 relaxation in a fixed cell, 10 runs (8 k-points): from 4.9 min (79 atoms, 5 steps) to 32 min (79 atoms, 11 steps) on 16 vCPUs, summing to 1.9 h.", "r²SCAN+rVV10 single point, 23 runs: from 9 s (20 atoms, 128 k-points) to 8.7 min (79 atoms, 8 k-points, spin-polarised) on 16 vCPUs, summing to 65 min.", "r²SCAN+rVV10 single point (20 atoms, 32 k-points): 14 s on 4 vCPUs (AMD EPYC).", "Together these used 47 vCPU-hours.", "Its runs, timed or not, include those on the perfect crystal, but not any shared ones behind its element's energy."]}}